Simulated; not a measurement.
{"formula": "Hf2Ru3Ga", "space_group": "P4/mmm", "property": "electric field gradients and quadrupole couplings", "method": {"name": "r²SCAN", "program": "dft", "known_error": "In our tests on 74 crystals, 83 quadrupole couplings of various elements lay typically 10% from the measured ones, and within 25% four times in five, though small ones can be far off."}, "notes": ["The gradients are for atoms at rest. Vzz is the tensor's principal value of largest size. A coupling is the size of eQVzz/h, for the isotope's tabulated quadrupole moment Q (Stone, IAEA, INDC(NDS)-0833, 2021). A site's number counts its element's sites in the structure's order.", "Spin–orbit coupling is left out, which can move the gradients at and beside Hf. In our tests it moved some heavy elements' by next to nothing, and Bi's in Bi₂Se₃ by over half."], "caution": "Some of these results are doubtful; see the notes after them.", "structure": {"cell": {"a": 3.189, "c": 9.288}, "sites": [["Hf", "2g", 0, 0, 0.1769], ["Ru", "1c", 0.5, 0.5, 0], ["Ru", "2h", 0.5, 0.5, 0.346], ["Ga", "1b", 0, 0, 0.5]], "relaxed_in": "r²SCAN", "starting_structure": "a calculated one from the Alexandria database"}, "values": {"sites": {"Hf": {"Vzz_1e21_V_per_m2": 2.69, "asymmetry": 0.0, "isotope": "177Hf", "quadrupole_coupling_size_MHz": 219, "highest_NQR_line_MHz": 47.0}, "Ru1": {"Vzz_1e21_V_per_m2": 1.33, "asymmetry": 0.0, "isotope": "101Ru", "quadrupole_coupling_size_MHz": 14.8, "highest_NQR_line_MHz": 4.43}, "Ru2": {"Vzz_1e21_V_per_m2": -7.24, "asymmetry": 0.0, "isotope": "101Ru", "quadrupole_coupling_size_MHz": 80.6, "highest_NQR_line_MHz": 24.2}, "Ga": {"Vzz_1e21_V_per_m2": -3.47, "asymmetry": 0.0, "Vzz_axis": "along c", "isotope": "69Ga", "quadrupole_coupling_size_MHz": 14.3, "highest_NQR_line_MHz": 7.17}}}, "ground_state": {"method": "r²SCAN", "program": "dft", "energy_above_hull_meV_per_atom": 11, "magnetic_order": "none"}, "notes_on_the_results": {"notes": ["By Löwdin's projections, Ga's p orbital along the axis of Vzz holds 0.83 electrons, and the two across it 0.71 each on average. These counts move charge from anions to cations, so they compare only between sites with like neighbours, and to about 0.03 electron. In our tests an imbalance of under 0.2 electron followed the gradient poorly.", "At Hf, Ru1 and Ru2, a coarser mesh of k-points may change the gradient by up to a quarter, or by 0.04 × 10²¹ V/m² where it is small."]}, "run_times": {"this_property": ["r²SCAN single point with electric field gradients (6 atoms, 4,056 k-points): 13 s on 16 vCPUs (AMD EPYC).", "r²SCAN single point with electric field gradients (6 atoms, 1,960 k-points): 21 s on 4 vCPUs (AMD EPYC).", "r²SCAN single point (6 atoms, 968 k-points): 21 s on 4 vCPUs (AMD EPYC).", "Together these used 6.3 vCPU-minutes."]}}